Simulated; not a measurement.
{"formula": "Dy3CoAlS7", "space_group": "P6_3", "property": "surface energy and band edges", "of": {"face": "(1 0 -1 0)", "termination": "S, with S at 0.38 Å and Dy at 0.81 Å beneath it as cut"}, "method": {"name": "r²SCAN on a slab", "program": "our DFT code", "known_error": "Magnets with a gap are untested, and on ten faces of other crystals ionisation energies were on average 0.8 eV too low in r²SCAN and 0.4 eV off in HSE06, and up to 1.7 and 1.1 too low."}, "notes": ["The slab was started in the crystal's magnetic order, and no other was tried at the face.", "The band edges are the crystal's own, and leave out the face's states in the gap.", "The moments are sizes, for each element's outermost atoms, however deep those lie. Each is within a sphere whose radius is about 0.4 of its atom's shortest bond, so a change in that bond at the face changes the value by that alone.", "The cut breaks 13.6 Dy–S (2.74 to 3.01 Å) bonds per nm², for the two new faces together.", "The slab's atoms weren't shaken in DFT, so any distortion that orders the orbitals at the face may have been missed. In our tests with a U on six faces whose ions have a choice of orbitals, shaking lowered two surface energies, by 12 and 23%.", "The band edges leave out the 4f levels of Dy, which may really lie in the gap and set the ionisation energy or the affinity.", "The slab is bare and stoichiometric. A learned potential (PET-OMat) chose its cut and starting positions, from which r²SCAN relaxed it, with its middle held. A reconstruction may have been missed.", "The remaining notes are on the crystal's structure and ground state.", "Dy is calculated as trivalent, with its 4f electrons held in the core, so their moment and levels are left out. Its PAW file is pslibrary's, regenerated with an added f projector that was set by agreement with VASP.", "r²SCAN can choose the wrong magnetic order, or give one to a crystal that really has none."], "caution": "The crystal's structure or ground state is in some doubt; see the notes after the results.", "structure": {"cell": {"a": 9.568, "c": 6.14}, "sites": [["Dy", "6c", 0.1558, 0.3776, 0], ["Co", "2a", 0, 0, 0.3279], ["Al", "2b", "1/3", "2/3", 0.4256], ["S", "2b", "1/3", "2/3", 0.7885], ["S", "6c", 0.0902, 0.5683, 0.2709], ["S", "6c", 0.1026, 0.2358, 0.5924]], "relaxed_in": "r²SCAN", "starting_structure": "a calculated one from the Materials Project", "slab": {"atoms": 96, "thickness_A": 33.2, "surface_cell": {"a": 6.14, "b": 9.56, "gamma": 90.0}}}, "values": {"surface_energy_J_per_m2": 0.79, "ionisation_energy_eV": 5.74, "electron_affinity_eV": 5.1, "gap_at_face_eV": 0.49, "filled_surface_states_above_valence_top_eV": 0.16, "tensile_surface_stress_averaged_over_directions_N_per_m": 1.6, "outer_atoms_move_out_from_slab_middle_A": {"S": -0.26}, "moment_within_spheres_of_topmost_atoms_μB": {"Co": 2.41}, "their_moment_within_spheres_in_the_crystal_μB": {"Co": 2.42}}, "ground_state": {"method": "r²SCAN", "program": "our DFT code", "energy_above_hull_meV_per_atom": 27, "magnetic_order_without_4f_moments": "antiferromagnetic", "kind_of_order_is_decided_in_this_method": false}, "notes_on_the_results": {"notes": ["A calculation of the band edges in HSE06 failed.", "Another cut of this face gives 0.65 J/m².", "The remaining notes are on the crystal's structure and ground state.", "In its magnetic order, a distortion shifts atoms by up to 0.02 Å, which is averaged out in the structure that is given.", "Without a U, the gap in r²SCAN of a compound with moments on an open d shell can be several times too narrow."]}, "run_times": {"this_property": ["The learned potential PET-OMat, first guess at the structure, which DFT may not use (48 atoms): 8 s on 4 vCPUs (AMD EPYC).", "The learned potential PET-OMat, screening and relaxations of candidate slabs, 5 runs: from 8 s (at most 96 atoms) to 7.1 min (at most 96 atoms, 7 faces) on 16 vCPUs (AMD EPYC), summing to 19 min.", "Our DFT code, r²SCAN relaxation in a fixed cell, 6 runs (spin-polarised, cell with vacuum): from 2.0 min (48 atoms, 12 k-points, 6 steps) to 16 min (144 atoms, 4 k-points, 11 steps) on 16 vCPUs (AMD EPYC), summing to 50 min.", "Our DFT code, r²SCAN relaxation in a fixed cell (240 atoms, 4 k-points, spin-polarised, cell with vacuum, 8 steps): 22 min on 32 vCPUs (AMD EPYC).", "Our DFT code, r²SCAN single point, 14 runs (spin-polarised): from 34 s (48 atoms, 6 k-points, cell with vacuum) to 13 min (96 atoms, 15 k-points, cell with vacuum) on 16 vCPUs (AMD EPYC), summing to 66 min.", "Our DFT code, r²SCAN single point, 7 runs (spin-polarised): from 11 min (48 atoms, 280 k-points) to 2.7 h (240 atoms, 20 k-points, cell with vacuum) on 32 vCPUs, summing to 5.9 h.", "Our DFT code, r²SCAN single point with band energies, 4 runs (spin-polarised): from 28 s (48 atoms, 8 k-points, bands at 1 k-point) to 15 min (96 atoms, 15 k-points, bands at 17 k-points, cell with vacuum) on 16 vCPUs (AMD EPYC), summing to 23 min.", "Our DFT code, r²SCAN single point with band energies (240 atoms, 6 k-points, bands at 14 k-points, spin-polarised, cell with vacuum): 46 min on 32 vCPUs (Intel Xeon).", "Our DFT code, HSE06 single point with band energies (48 atoms, 8 k-points, bands at 3 k-points, spin-polarised): 73 min on 32 vCPUs (AMD EPYC).", "Our DFT code, HSE06 single point, unfinished (48 atoms, 6 k-points, spin-polarised, cell with vacuum): 7.1 h on 16 vCPUs (AMD EPYC).", "Our DFT code, HSE06 single point (48 atoms, 6 k-points, spin-polarised, cell with vacuum): 6.5 h on 16 vCPUs (Intel Xeon).", "Together these used 524 vCPU-hours.", "These runs were for 6 cuts of its faces together."]}}